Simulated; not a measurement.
{"subject": "Segregation of Cu in place of Co to the coincidence interface of B20 CoSi(001) with O-terminated α-quartz SiO2(0001)", "series": ["Guests in place of Co at the coincidence interface of B20 CoSi(001) with O-terminated α-quartz SiO2(0001), in which the guest changes", "Cu in place of Co at the interfaces of CoSi (B20), in which the other material or the faces that meet changes"], "method": "Plane-wave PAW r²SCAN, at a cutoff of 540 eV, with no spin–orbit coupling, zero-point energy or entropy. The periodic cell has 281 sites and one guest for every 1.54 nm² of the interface, 8.8 Å from its images. Its size is fixed, and its second interface, whose atoms are held, is 11.4 Å away across the CoSi. The learned potential PET-MAD proposed forms at the interface from 94 starts. r²SCAN relaxed 7 of those forms, mostly the likeliest to be lowest. The perfect crystal, in a cell of 128 sites, was searched likewise. Throughout, the perfect crystal included, the guest replaces one Co atom. It may prefer another sort of site, which isn't compared here. A guest beside a vacancy wasn't tried, and a large one may lie lower there. Nor was it tried on the sites of the SiO2 or inside that, where it may lie lower. Relaxations ran to 0.015 eV/Å, looser than the program's default, on 3 k-points with a Gaussian smearing of 0.25 eV. Each energy is a single point on 18 k-points, at a smearing of 0.15 eV, with a search for lower electronic states, extrapolated to no smearing. In those the program solves a few k-points and interpolates to the rest, which isn't its default, and the search's trials take a coarser mesh. The other cells' meshes are about as dense. The other methods are such single points on r²SCAN's lowest structures, scaled to their own volume of CoSi: PBEsol (510 eV, lengths × 1.0007) and RPBE (510 eV, lengths × 1.0174). Neighbours are an element's atoms up to 1.25 times as far as its nearest. A segregation energy is a form's energy less that of the guest's lowest form in the perfect crystal, so a negative one means that the interface binds it. Whether the guest would dissolve or precipitate isn't tested.", "known_errors": "In our tests on 6 cases at interfaces, twice the area moved the lowest segregation energy by 0.04 eV on average (8% of the mean size, and at most 0.11 eV), and the change in the work of separation by 0.07 eV on average (8% of the mean size, and at most 0.18 eV). Harder searches on other potentials found a form over 0.05 eV lower, in the bulk or at the interface, in none of 20 random cases, and on the faces in 4 of 20. None of those tests had a compound wire or SiO2. ", "lab_check": "Too few measurements could be compared to pass or fail our segregation energies at interfaces. Against the only one, a loosely measured enthalpy at Al's interface with Al₂O₃, r²SCAN bound the guest too weakly, by 57% of the measured size.", "clean_interface": {"method": "r²SCAN", "surface_cells_of_wire_and_partner": [8, 7], "angle_between_their_shortest_lattice_vectors_deg": 0.0, "wire_strain_percent": 0, "partner_principal_strains_percent": [2.9, 1.8], "wire_thickness_A": 11.4, "partner_thickness_A": 11.0, "wire_atoms_in_a_full_layer": 32, "wire_atoms_added_at_the_interface": 2, "wires_outer_layers": [{"atoms": 34, "spacing_from_the_partners_first_layer_A": 1.99}], "pairs_across_the_interface": {"Co-O": {"shortest_A": 1.89, "within_2.3_A": {"pairs_per_nm2": 2.6, "mean_A": 2.13}}, "Co-Si": {"shortest_A": 3.05}, "Si-O": {"shortest_A": 1.63, "within_2.12_A": {"pairs_per_nm2": 9.1, "mean_A": 1.69}}, "Si-Si": {"shortest_A": 2.9}}, "work_of_separation_J_m2": 4.88, "parted_face": "The faces keep the interface's own arrangement or number of atoms, so they aren't both perfect.", "work_of_adhesion_against_a_perfect_face_J_m2": 4.32, "work_of_parting_one_layer_within_the_wire_J_m2": 3.19, "bonds_that_the_partners_bare_face_formed_A": {"O-O": [1.45, 1.45, 1.46, 1.61]}, "partner": "Every layer of it has distorted, by 0.24 to 0.76 Å.", "doubts": ["Some of these results are doubtful; see the notes after them."], "found_by": "learned potentials' searches over translations and the number of the wire's formula units, with the lowest forms relaxed in r²SCAN. The orientation and termination were chosen, and the interface was kept sharp.", "antisites": "The clean interface already has Si on a site of the crystal's Co (0.2 Å from the plane) and Co on a site of the crystal's Si (1.7 Å from the plane). Sites here are named by their atoms in the clean cell. So a guest or vacancy in such an atom's place is really on the other sublattice, and its binding includes that antisite's removal, while the other element in its place restores the crystal's order.", "notes_on_the_results": {"doubts": ["It has an electronic state 2.21 eV a cell below the one in which it was relaxed."]}}, "doubts": ["Some of these results are doubtful; see the notes after them."], "in_the_perfect_crystal": [{"form": "in place of Co", "r²SCAN": {"site_without_the_guest": {"neighbours": "7 Si at a mean 2.35 Å and 6 Co at a mean 2.70 Å", "Voronoi_volume_A3": 10.5}, "guest_to_neighbours_A": {"Si": [2.36, 2.39, 2.39, 2.4, 2.46, 2.46, 2.46], "Co": [2.63, 2.63, 2.63, 2.69, 2.69, 2.69]}, "guest_Voronoi_volume_A3": 11.0, "largest_move_of_the_host_A": 0.1, "guest_Bader_charge_e": -0.14}}], "at_the_interface": [{"form": "in place of Co, 1.1 Å from the plane (the roomiest site)", "such_places_per_nm2": 0.65, "r²SCAN": {"site_without_the_guest": {"neighbours": "1 O at a mean 2.23 Å, 4 Si at a mean 2.35 Å and 4 Co at a mean 2.75 Å", "Voronoi_volume_A3": 13.8}, "guest_to_neighbours_A": {"O": [2.3], "Si": [2.37, 2.41, 2.52, 2.57], "Co": [2.57, 2.59, 2.65, 3.09]}, "guest_Voronoi_volume_A3": 15.0, "largest_move_of_the_host_A": 0.31, "guest_Bader_charge_e": 0.13, "segregation_energy_eV": -1.17}}, {"form": "in place of Co, 1.4 Å from the plane", "such_places_per_nm2": 0.65, "r²SCAN": {"site_without_the_guest": {"neighbours": "4 Si at a mean 2.32 Å and 6 Co at a mean 2.74 Å", "Voronoi_volume_A3": 13.3}, "guest_to_neighbours_A": {"Si": [2.29, 2.29, 2.33, 2.82], "Co": [2.55, 2.56, 2.6, 2.7, 3.0]}, "guest_Voronoi_volume_A3": 14.6, "largest_move_of_the_host_A": 0.34, "guest_Bader_charge_e": -0.05, "segregation_energy_eV": -1.13}}, {"form": "in place of Co, 1.7 Å from the plane", "such_places_per_nm2": 0.65, "r²SCAN": {"site_without_the_guest": {"neighbours": "6 Si at a mean 2.53 Å, 5 Co at a mean 2.45 Å and 2 O at a mean 3.18 Å", "Voronoi_volume_A3": 11.5}, "guest_to_neighbours_A": {"Co": [2.36, 2.39, 2.46, 2.6, 2.62], "Si": [2.42, 2.49, 2.53, 2.57, 2.73, 2.92], "O": [2.91, 3.28]}, "guest_Voronoi_volume_A3": 12.6, "largest_move_of_the_host_A": 0.26, "guest_Bader_charge_e": -0.09, "segregation_energy_eV": -1.07}}, {"form": "in place of Co, 1.3 Å from the plane", "such_places_per_nm2": 0.65, "r²SCAN": {"site_without_the_guest": {"neighbours": "1 O at a mean 2.20 Å, 4 Si at a mean 2.36 Å and 6 Co at a mean 2.77 Å", "Voronoi_volume_A3": 12.3}, "guest_to_neighbours_A": {"Si": [2.25, 2.45, 2.57, 2.68], "O": [2.42], "Co": [2.54, 2.61, 2.69, 2.7, 2.78, 2.94]}, "guest_Voronoi_volume_A3": 13.6, "largest_move_of_the_host_A": 0.28, "guest_Bader_charge_e": 0.04, "segregation_energy_eV": -1.01}}, {"form": "in place of Co, 1.3 Å from the plane", "such_places_per_nm2": 0.65, "r²SCAN": {"site_without_the_guest": {"neighbours": "5 Si at a mean 2.37 Å and 3 Co at a mean 2.47 Å", "Voronoi_volume_A3": 13.2}, "guest_to_neighbours_A": {"Si": [2.28, 2.33, 2.4, 2.63], "Co": [2.38, 2.47, 2.51], "O": [3.02, 3.31, 3.42, 3.62]}, "guest_Voronoi_volume_A3": 14.8, "largest_move_of_the_host_A": 0.35, "guest_Bader_charge_e": -0.23, "segregation_energy_eV": -0.93}}, {"form": "off its site, 0.2 Å from the plane, with one Co site left empty 1.9 Å away", "such_places_per_nm2": 0.65, "r²SCAN": {"site_without_the_guest": {"neighbours": "5 Si at a mean 2.26 Å and 5 Co at a mean 2.64 Å", "Voronoi_volume_A3": 12.4}, "guest_off_that_site_A": 1.94, "guest_to_neighbours_A": {"O": [1.99], "Si": [2.24, 2.39, 2.49], "Co": [2.44, 2.49]}, "guest_Voronoi_volume_A3": 15.1, "largest_move_of_the_host_A": 1.15, "guest_Bader_charge_e": 0.14, "segregation_energy_eV": -0.75}}, {"form": "in place of Co, 1.9 Å from the plane (the tightest site)", "such_places_per_nm2": 0.65, "r²SCAN": {"site_without_the_guest": {"neighbours": "7 Si at a mean 2.34 Å, 5 Co at a mean 2.67 Å and 2 O at a mean 3.33 Å", "Voronoi_volume_A3": 10.4}, "guest_to_neighbours_A": {"Si": [2.3, 2.35, 2.42, 2.46, 2.46, 2.49, 2.53], "Co": [2.55, 2.56, 2.71, 2.72, 2.75], "O": [2.99, 3.7]}, "guest_Voronoi_volume_A3": 11.3, "largest_move_of_the_host_A": 0.33, "guest_Bader_charge_e": -0.3, "segregation_energy_eV": 0.36}}], "lowest_form": {"segregation_energy_eV": {"r²SCAN": -1.17, "PBEsol": -1.6, "RPBE": -1.47}, "agreement": "The methods agree on the sign. In r²SCAN, PBEsol and RPBE the interface binds the guest. They span 0.43 eV, or 27% of the largest."}, "cohesion": {"method": "The cell is parted between its two materials by 13 Å of vacuum, with a dipole correction, and relaxed. The change in the work of separation is the guest's energy on the faces less that in its lowest form at the interface (Rice and Wang's measure), so a positive one strengthens it and a negative one embrittles it. This is ideal brittle parting, with no plasticity, and it matters only as far as the guest gathers there. r²SCAN relaxed 4 of the potential's forms on the faces. The two materials stay joined at the cell's second interface.", "lab_check": "This sort missed its lab check, of the sign of a guest's effect on adhesion. With the guest in the lowest form that counted on either face, r²SCAN (in some cases r²SCAN+rVV10) had the right sign in 12 of 13 cases where it lowers a measured adhesion, and in 6 of 11 where it raises one (3 of 11 before we found values on oxides' faces unsound, and stopped counting them). With the guest kept on the wire's face those were 9 of 13 and 9 of 11. Most of the measurements are loose, and a bare face can be far more reactive than a real one.", "doubts": ["The bare oxygen-rich face is far more reactive than a real one, and the lowest way of pairing its oxygens wasn't searched for.", "Some of these results are doubtful; see the notes after them."], "with_the_guest_on_the_face_of_the_wire": {"form": "in place of Co, 1.9 Å beneath the outermost plane of the face of CoSi, though open to the vacuum", "r²SCAN": {"site_without_the_guest": {"neighbours": "2 Si at a mean 2.46 Å and 6 Co at a mean 2.65 Å"}, "guest_off_that_site_A": 0.35, "guest_to_neighbours_A": {"Co": [2.36, 2.46, 2.49, 2.67, 2.71], "Si": [2.39, 2.54]}, "largest_move_of_the_host_A": 0.21, "guest_Bader_charge_e": 0.07, "change_in_work_function_eV": 0.0, "segregation_energy_eV": -1.33}, "change_in_work_of_separation_eV_per_guest": {"r²SCAN": -0.16, "PBEsol": -0.28, "RPBE": -0.19}, "at_this_coverage": {"r²SCAN": {"J_m2": -0.02, "percent_of_the_clean_work": -0.3}}, "agreement": "The methods agree on the sign. In r²SCAN, PBEsol and RPBE it lowers the work of this parting, which may not be the easiest. They span 0.12 eV, or 43% of the largest."}, "with_the_guest_on_the_face_of_the_other_material": "No value is given. That parting may be the easier one.", "notes_on_the_results": {"doubts": ["Relaxed again without the guest, the host of the form on the CoSi ends in another form, 0.30 eV below the clean parted cell in r²SCAN. The guest's energies there count from that host. If it takes that form only once the guest has gone, they're too high by as much.", "In r²SCAN, PBEsol and RPBE, on the faces, the cell without the guest is magnetic, and the guest can change its moments.", "The clean CoSi parts more easily within itself, so this isn't where the joint would break, and its own atoms may also gain by staying on the other face.", "So its faces are metastable, and the value of a guest that disturbs them is unsure by up to about 1.7 eV."]}}, "structure": {"about": "The lowest form at the interface, relaxed in r²SCAN, in Å, from the guest outwards. The interface is normal to z.", "cell": [[8.764, 0.0, 0.0], [-4.382, 17.529, 0.0], [0.449, 0.479, 22.386]], "atoms": "Cu 0.00 0.00 0.00; O 1.34 0.31 1.84; Si 0.17 -0.97 -2.16; Si -2.32 -0.12 -0.64; Si 1.09 2.26 -0.22; Co -1.24 2.09 -0.83; Si 0.64 -2.47 0.33; Co -1.23 -2.10 -0.88; Co 0.98 1.18 -2.16; Si 2.77 -0.37 1.27; Co 2.54 -1.68 -0.54; Si -1.08 2.63 1.30; O -0.43 2.02 2.66; Si 0.70 0.98 3.18; Si -1.27 1.22 -3.00; O 0.32 -2.98 1.89; Co -2.18 -0.98 -3.04; Co 0.92 -3.25 -1.93; Co 2.25 -1.02 -3.08; Co 3.21 2.21 -0.91; O -0.03 -0.17 4.03; Si 0.06 3.42 -2.20; O -2.76 2.44 1.77; Si -3.46 2.20 0.05; Co 0.00 4.19 0.09; Co 4.18 0.16 -0.32; Co -3.39 1.27 -2.20; Co 0.05 -0.09 -4.32; O -2.61 -0.58 3.44; Si 3.12 1.20 -2.94; Si -1.31 -3.13 -2.92; Si -1.14 -4.32 -0.52; O 3.56 -0.66 2.69; O -3.51 -2.36 1.63; O 1.82 1.78 3.99; Si -2.14 4.28 -0.70; Si -1.51 -0.49 4.64; Si 0.91 2.05 -4.38; Si 0.89 -2.32 -4.32; Si 2.36 4.31 -0.81; Co -2.13 3.38 -3.06; Si 4.43 -0.99 -2.20; Co 2.22 3.36 -3.07; Co -3.45 -3.12 -2.04; Si 0.98 -4.05 2.92; Si -3.84 -1.52 2.97; Co 3.17 -4.03 -0.67; Si 3.08 -3.12 -2.83; Si 4.71 -2.35 0.05; O 2.08 -3.25 3.78; Si -2.09 -0.12 -5.19; Co 1.17 -5.51 -0.38; Si 2.28 -0.12 -5.20; O 1.62 -5.19 1.93; Si -3.66 3.48 2.81; Co -1.22 2.11 -5.27; Co -1.23 -2.24 -5.23; O 1.07 5.54 1.42; O -1.45 -1.93 5.35; Si 0.03 -5.42 -2.33; Si -4.27 3.47 -2.21; Si -3.47 2.08 -4.40; Co 0.93 5.55 -2.09; Si -3.48 -2.32 -4.32; O -1.86 0.68 5.70; Co 0.03 4.30 -4.34; O -2.49 4.33 3.54; Si 3.17 2.04 4.83; Co -4.36 -0.06 -4.35; Co 0.02 -4.43 -4.31; Co -4.28 4.47 -0.01; O 0.07 4.88 3.84; O -0.01 -4.82 3.93; Si 3.09 -5.29 1.17; O -4.38 2.49 3.87; O -1.11 3.21 5.48; Si -1.27 5.59 -2.99; Co 3.16 -2.24 -5.21; Co -2.19 -5.34 -2.98; Co 3.17 2.10 -5.30; Co 2.24 -5.37 -2.96; Si 3.20 -2.97 4.90; O -4.62 4.29 1.87; Co -1.22 6.41 -0.77; Si 1.05 6.53 0.01; Si -1.32 4.55 4.62; O 3.58 0.67 5.57; Si 0.08 -0.94 -6.60; O 4.58 -2.52 4.20; Co 0.97 1.19 -6.53; O 2.68 -1.81 5.90; Si 0.68 6.07 2.94; Co -1.31 -6.66 -0.80; Co -3.41 5.58 -2.20; Si -1.53 2.03 6.51; Si -2.10 4.24 -5.20; O -2.53 -5.37 3.84; Si 2.28 4.24 -5.21; O 4.06 -5.27 2.48; Si -2.12 -4.50 -5.14; Si 2.28 -4.50 -5.09; Co 0.99 -3.18 -6.45; Si 4.40 -5.36 -2.19; O 2.87 3.22 5.89; Si 3.04 -0.41 6.65; Si -1.23 -5.41 4.78; Si -1.59 -2.97 6.57; Co 5.50 -4.97 -0.29; Co -3.38 1.18 -6.51; Si 0.08 3.44 -6.60; Si -3.48 6.58 -0.13; Co 3.37 -6.66 -0.58; Co -4.35 4.29 -4.37; O 1.72 0.18 7.36; Co 4.40 -4.43 -4.28; Si -1.26 1.27 -7.46; O -0.43 7.20 2.66; Si 0.38 -7.68 0.25; O -1.53 -4.49 6.06; O -0.27 1.87 7.51; Si -1.33 7.52 1.31; Co 2.22 -0.95 -7.41; Co -2.14 -0.96 -7.46; Si 0.89 6.43 -4.37; Co 0.88 -7.49 -2.12; O 1.94 6.73 3.66; Si -4.29 -0.95 -6.59; Co -3.40 -3.17 -6.47; O 3.52 -4.34 5.69; O -0.29 -2.76 7.50; Si 0.92 -6.70 -4.35; Si 0.03 7.77 -2.19; Si -1.30 -3.11 -7.37; Si 3.08 1.24 -7.47; O 0.12 -7.96 1.86; Si -1.31 -7.53 -2.96; O -1.73 5.78 5.58; O -2.78 7.44 2.13; O -2.87 2.43 7.31; O -2.99 -2.78 7.34; Si 0.06 -5.33 -6.51; Co -2.15 3.40 -7.42; Co 2.21 3.39 -7.44; Co -1.24 6.52 -5.26; Si 0.82 1.06 8.38; Co -1.25 -6.64 -5.22; Si -5.68 5.61 -3.04; Si -3.50 6.46 -4.39; Co 0.00 8.56 -0.14; Si 3.11 -3.12 -7.35; Co -2.14 7.71 -3.07; Si -4.30 3.43 -6.62; Co 2.17 7.76 -3.05; Si 3.14 4.67 6.53; Si 3.07 -7.57 -2.77; Co 0.97 5.57 -6.51; Co -5.60 6.54 -0.98; Si 5.11 -6.28 3.19; Co 0.10 -0.09 -8.77; O -0.98 -6.93 5.32; O 4.22 -0.66 7.72; O 1.58 -4.71 7.40; Co -2.30 8.61 -0.64; Si 5.49 -7.12 0.44; Co 3.15 -6.66 -5.20; O 1.76 5.18 7.19; O 1.93 -7.99 3.75; Si 0.91 -2.39 -8.71; Si 0.89 2.07 -8.80; Si 2.90 -5.38 6.76; Si 0.75 -3.68 8.33; Si -4.22 7.88 -2.13; Co -3.39 5.58 -6.52; O -2.26 -0.97 8.98; Si -3.56 -1.72 8.43; Co 2.22 -5.34 -7.30; Co -2.19 -5.36 -7.36; O 2.46 -6.76 6.02; O -5.16 5.74 5.41; O 0.09 0.11 9.43; Si -1.27 5.64 -7.45; O 4.40 -7.19 4.31; O 5.75 -7.25 2.07; O 1.77 -2.61 8.98; Co 5.33 -7.59 -2.15; Si 4.46 -5.32 -6.52; Si 5.28 -6.68 -4.32; O 1.79 2.11 9.16; Co -4.30 -0.07 -8.64; Co 0.04 -4.45 -8.57; Si 3.03 -7.79 4.92; Si -1.48 7.08 6.49; Si -3.49 3.46 8.40; Co 0.12 4.39 -8.71; Si -3.52 8.63 2.96; Si -3.45 2.07 -8.91; Si -3.45 -2.32 -8.88; Co 0.04 -8.84 -4.31; Co -1.24 -2.21 -9.54; O -4.49 7.88 3.97; Si -2.08 0.06 -9.70; O -4.46 4.54 7.65; Co -1.25 2.28 -9.60; Co 0.97 -7.59 -6.49; O -0.99 8.32 5.59; Co -5.64 6.49 -5.25; Co 3.13 -2.21 -9.38; O -0.33 6.77 7.58; Si 0.08 7.81 -6.57; Si -1.18 -0.62 10.13; Si 0.85 5.95 8.28; Si -5.68 7.10 4.72; Si -2.13 8.63 -5.17; Si 2.00 -0.42 -10.10; O -2.29 4.25 9.11; Co 3.12 2.21 -9.60; Si -1.48 -7.96 6.47; O -0.08 -4.61 9.35; O 0.25 4.88 9.31; O 4.03 -5.70 7.87; Si -1.31 -7.55 -7.38; Co 4.46 -4.44 -8.59; Co -4.36 4.31 -8.71; Si -2.18 4.34 -9.57; Co 4.37 -8.82 -4.29; O -4.41 2.65 9.46; O -2.86 7.48 7.21; O 4.34 -2.49 9.57; Si -6.50 8.60 -0.69; Si -2.12 -4.38 -9.65; Si 2.33 -4.39 -9.64; Si 2.83 -2.50 10.18; Si -5.70 5.62 -7.41; Si 2.94 2.48 10.21; Si 3.08 -7.50 -7.36; Co 2.22 7.81 -7.36; Si 0.92 -6.60 -8.72; Co -2.19 7.75 -7.49; Si 0.92 6.53 -8.80; Si -1.02 4.31 10.14; O -0.28 -8.12 7.56; Si -4.33 7.82 -6.62; O -2.43 -5.87 9.18; Si 2.28 4.50 -9.96; O -0.64 -1.85 11.00; O -2.00 0.43 11.08; Co 5.33 -7.58 -6.45; O -0.70 2.96 10.90; O 2.69 0.85 -11.00; O 2.65 -1.13 11.06; Co -1.23 -6.51 -9.35; Si -3.46 6.45 -8.84; Si -1.29 -5.29 10.15; O 1.77 7.01 9.07; O -6.23 8.12 5.85; Co -1.21 6.47 -9.78; Co 3.12 -6.52 -9.43; O 5.93 -7.44 7.17; Si 5.20 -6.69 8.40; Si -6.48 8.64 -5.16; O 2.58 -3.80 11.10; O -2.00 -4.24 11.14; O 2.67 3.77 11.18; Si 5.30 -6.74 -8.83; O -1.90 4.99 -11.12; Si -3.59 8.43 8.29; O 1.89 -8.20 9.07; Co 0.13 -8.77 -8.79; O -4.38 7.48 9.32; O -0.60 -6.50 11.03; Co -5.60 6.68 -9.43; O 4.48 -7.79 9.36; Co 4.32 -8.85 -8.62; Si 2.22 -8.61 -9.75; Si 3.09 -8.01 10.13; Si -1.31 -8.42 -10.47; O 2.33 -7.35 -11.13; O -1.77 7.84 -11.10; Si -5.80 7.34 10.08; O -6.09 5.73 -11.14; O -6.12 8.77 10.80"}, "notes_on_the_results": {"doubts": ["r²SCAN gives CoSi moments here that are probably that functional's error, and which have moved its values at such interfaces by up to about 30%. So the other methods are the better guide.", "In r²SCAN, PBEsol and RPBE, at the interface, the cell without the guest is magnetic, which may be an artefact."]}, "run_times": ["relaxations with the learned potential PET-MAD, which propose the guest's sites, 3 runs (128 to 281 atoms): 69 to 1,559 s each on 16 vCPUs (AMD EPYC, Intel Xeon).", "r²SCAN relaxation, 2 runs (128 atoms): 108 to 157 s each on 8 vCPUs (AMD EPYC, Intel Xeon).", "r²SCAN single point, with a search for lower electronic states, in the DFT code, 4 runs (128 to 281 atoms): 33 to 675 s each on one H200.", "r²SCAN single point, with a search for lower electronic states, in the DFT code, 18 runs (128 to 281 atoms): 41 to 284 s each on one H100.", "PBEsol stresses of the perfect crystal, for its lattice, in the DFT code (8 atoms): 11 s on 16 vCPUs (AMD EPYC).", "PBEsol single point, with a search for lower electronic states, in the DFT code (128 atoms): 400 s on 16 vCPUs (Intel Xeon).", "PBEsol single point, with a search for lower electronic states, in the DFT code, 2 runs (128 to 281 atoms): 22 to 103 s each on one H200.", "RPBE stresses of the perfect crystal, for its lattice, in the DFT code (8 atoms): 11 s on 16 vCPUs (AMD EPYC).", "RPBE single point, with a search for lower electronic states, in the DFT code (128 atoms): 312 s on 16 vCPUs (Intel Xeon).", "RPBE single point, with a search for lower electronic states, in the DFT code, 5 runs (128 to 281 atoms): 27 to 138 s each on one H100.", "r²SCAN relaxation, 3 runs (281 atoms): 24 to 123 s each on one H200.", "r²SCAN relaxation, 9 runs (281 atoms): 406 to 1,247 s each on 16 vCPUs (AMD EPYC, Intel Xeon).", "r²SCAN relaxation, in which at least one calculation stopped for want of memory: 3,009 s on 16 vCPUs (AMD EPYC).", "r²SCAN relaxation, 13 runs (281 atoms): 52 to 171 s each on one H100.", "PBEsol single point, with a search for lower electronic states, in the DFT code, 5 runs (281 atoms): 58 to 100 s each on one H100.", "RPBE single point, with a search for lower electronic states, in the DFT code, 2 runs (281 atoms): 36 to 115 s each on one H200."]}